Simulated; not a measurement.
{"formula": "Cs2NaFeCl6", "space_group": "Fm-3m", "property": "a first look at the phonon spectrum and its stability", "method": {"name": "harmonic phonons in a learned potential, starting from the crystal as relaxed in r²SCAN+U+rVV10 (U = 2.5 eV on Fe)", "program": "the learned potential PET-OMat", "settings": {"potential": "PET-OMat"}, "run_in": "PET-OMat", "by_quantity": ["standard entropy: PET-OMat, harmonic, on a structure that the potential relaxed and DFT didn't, at 298 K", "heat capacity: PET-OMat, harmonic, at constant volume, on a structure that the potential relaxed and DFT didn't, at 298 K", "highest phonon at Γ without LO–TO splitting: PET-OMat, harmonic, on a structure that the potential relaxed and DFT didn't"], "in_general": "The potential, and not DFT, relaxes the crystal. Force constants come from moving each atom in a supercell. A potential has no electric fields or spins, so the LO–TO splitting is missing. In PET-MAD, 14 of 217 non-magnetic crystals known at room temperature have imaginary modes, and nine in ten of the stable ones' entropies lie within 8% of measured ones (CRC Handbook; Robie and Hemingway, 1995). The potential gives the forces, and no DFT is run. Our own scripts relax the crystal, and find the force constants and frequencies at the calculated wavevectors. phonopy interpolates, and the scripts sum over its modes."}, "notes": ["Dispersion: every mode's frequency in cm⁻¹ along three lines from Γ, in the reciprocal axes of the conventional cell, up to the wave that doubles the primitive cell. A point with * is interpolated."], "structure": {"cell": {"a": 10.265}, "sites": [["Cs", "8c", 0.25, 0.25, 0.25], ["Na", "4a", 0, 0, 0], ["Fe", "4b", 0.5, 0.5, 0.5], ["Cl", "24e", 0.2664, 0, 0]], "relaxed_in": "r²SCAN+U+rVV10 (U = 2.5 eV on Fe)", "starting_structure": "a measured one from the Crystallography Open Database"}, "values": {"has_no_imaginary_phonon_by_a_learned_potential": true, "lowest_optical_phonon_at_Γ_(negative_if_imaginary)_by_a_learned_potential_in_cm⁻¹": 47, "highest_phonon_at_Γ_without_the_LO_shift_by_a_learned_potential_in_cm⁻¹": 294, "lowest_phonon_among_the_waves_that_double_the_cell_(negative_if_imaginary)_by_a_learned_potential_in_cm⁻¹": 36, "most_imaginary_phonon_(negative_or_0_if_there_is_none)_by_a_learned_potential_in_cm⁻¹": 0, "top_of_the_phonon_spectrum_by_a_learned_potential_in_cm⁻¹": 294, "mean_phonon_frequency_by_a_learned_potential_in_cm⁻¹": 115, "ratio_of_the_lowest_phonon_gap's_upper_edge_to_its_lower_(1_if_there_is_no_gap)_by_a_learned_potential": 1.23, "zero-point_energy_by_a_learned_potential_in_meV_per_atom": 21.4, "vibrational_entropy_at_298_K_by_a_learned_potential_in_J/(K·mol_of_atoms)": 44.2, "harmonic_heat_capacity_at_298_K_by_a_learned_potential_in_J/(K·mol_of_atoms)": 24.1}, "notes_on_the_results": {"notes": ["Harmonic phonons in the learned potential PET-OMat, which learned PBE, from moving each atom in a supercell at least 14 Å across. The potential itself relaxed the crystal, to 29.16 Å³ per atom, and every value here is for that structure, which DFT didn't relax. The potential has no electric fields, so a polar insulator's LO–TO splitting is missing, and the top of its spectrum may be too low. PET-OMat takes no spins as input, and learned mostly from parallel ones.", "Stability: no mode is imaginary at the wavevectors that were calculated, and the interpolation finds none between them, though it can miss a weak instability to a uniform strain.", "At Γ the optical modes are at 47 (×3), 50 (×3), 64 (×3), 96 (×3), 104 (×3), 143 (×2), 147 (×3), 163 (×3), 211 (×3) and 294 cm⁻¹. The whole spectrum's top is 294 cm⁻¹.", "On the zone's boundary, where a wave doubles the cell, the lowest mode at each point is 36 cm⁻¹ at L and 43 cm⁻¹ at X. The softest has 64% of its kinetic energy on Cs and 27% on Cl, and moves the atoms mostly across the wavevector. Cs moves furthest.", "Branches, with each element's share of their kinetic energy: 12 from 0 to 75 cm⁻¹ (49% Cs, 43% Cl); 6 from 93 to 132 cm⁻¹ (59% Cl, 38% Na); 11 from 140 to 261 cm⁻¹ (76% Cl, 19% Fe); 1 from 284 to 294 cm⁻¹ (98% Cl). The widest gap between them spans 23 cm⁻¹. The lowest gap runs from 75 to 93 cm⁻¹, and the frequency of its upper edge is 1.23 times that of its lower edge.", "The mean frequency is 115 cm⁻¹. By element it is 49 for Cs, 121 for Na, 149 for Fe and 130 for Cl. At 298 K the root-mean-square displacement along one axis is 0.167 Å for Cs, 0.168 Å for Na, 0.132 Å for Fe and 0.171 Å for Cl.", "The zero-point energy is 21.4 meV per atom, and the vibrational free energy, with it, is −57 meV per atom at 298 K, −225 at 600 K and −508 at 1000 K. At 298 K the entropy is 44.2 and the heat capacity at constant volume 24.1 J/(K·mol of atoms), which is 97% of 3R. These leave out anharmonicity, thermal expansion and any part of the electrons or spins.", "Along (ζ, 0, 0), ζ = 0: 0 (×3), 47 (×3), 50 (×3), 64 (×3), 96 (×3), 104 (×3), 143 (×2), 147 (×3), 163 (×3), 211 (×3), 294; ζ = 1/2*: 31 (×2), 41, 47 (×2), 48, 49, 56 (×2), 64 (×2), 75, 98 (×2), 99, 108 (×2), 121, 143 (×3), 149, 153, 163, 165 (×2), 211 (×2), 218, 292; ζ = 1: 43 (×2), 43 (×2), 47, 49, 57 (×2), 61, 65, 71 (×2), 100 (×2), 101, 108 (×2), 111, 140 (×2), 143, 150, 164 (×2), 169, 196, 210 (×2), 216, 284.", "Along (ζ, ζ, 0), ζ = 0: as above; ζ = 1/2*: 33, 39, 45, 45, 48, 51, 56, 58, 61, 64, 67, 72, 96, 101, 104, 112, 117, 128, 143, 144, 145, 146, 155, 159, 163, 169, 192, 213, 242, 289; ζ = 1: 43 (×2), 43 (×2), 47, 49, 57 (×2), 61, 65, 71 (×2), 100 (×2), 101, 108 (×2), 111, 140 (×2), 143, 150, 164 (×2), 169, 196, 210 (×2), 216, 284.", "Along (ζ, ζ, ζ), ζ = 0: as above; ζ = 1/4*: 24 (×2), 41, 47 (×2), 49, 51, 54 (×2), 66 (×2), 68, 95, 100 (×2), 110 (×2), 125, 144 (×2), 147, 150 (×2), 159 (×2), 163, 204 (×2), 232, 294; ζ = 1/2: 36 (×2), 41 (×2), 47, 53, 55, 63 (×2), 65 (×2), 75, 93, 105 (×2), 118 (×2), 132, 142 (×2), 149 (×2), 154, 161, 162 (×2), 193 (×2), 261, 287."]}, "run_times": {"this_calculation": ["The learned potential PET-OMat, relaxation, and finite-displacement phonons in a supercell (80 atoms, 60 displacements): 23 s on 4 vCPUs (AMD EPYC).", "phonopy, phonon spectrum and thermal properties from given force constants (10 atoms): 2 s on 4 vCPUs (AMD EPYC).", "phonopy, phonon dispersion from given force constants (10 atoms): 2 s on 4 vCPUs (AMD EPYC).", "Together these used 1.8 vCPU-minutes."]}}